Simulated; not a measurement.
{"formula": "Mn2Rh4Ir3", "space_group": "C2/m", "property": "Mössbauer parameters", "of": {"nucleus": "193Ir"}, "method": {"name": "r²SCAN", "program": "dft", "known_error": "These runs use the DFT code's usual PAW data, as the ground state did."}, "notes": ["The hyperfine field rests on the calculated magnetic order, leaves out its orbital and dipolar parts, which can be as large, and isn't given as a value. It has hardly been tested at this nucleus, and may be several times off.", "Spin–orbit coupling is left out, which can move the gradients at and beside Ir. In our tests it moved some heavy elements' by next to nothing, and Bi's in Bi₂Se₃ by over half.", "The gradients are those of the magnetic state, whose order, uneven filling of the orbitals or slight distortion can give a site a gradient or an asymmetry that the structure's symmetry forbids.", "The remaining notes are on the crystal's structure and ground state.", "r²SCAN can give a metal moments that are too large, or that the real one lacks, and can choose the wrong order."], "structure": {"cell": {"a": 8.518, "b": 3.817, "c": 8.071, "beta": 108.54}, "sites": [["Mn", "4i", 0.3346, 0, 0.779], ["Rh", "4i", -0.0017, 0, 0.3306], ["Rh", "4i", 0.3341, 0, 0.1108], ["Ir", "2a", 0, 0, 0], ["Ir", "4i", 0.3351, 0, 0.4492]], "relaxed_in": "r²SCAN", "starting_structure": "a calculated one from the Alexandria database"}, "values": {"sites": {"Ir1": {"isomer_shift_mm_per_s": 0.76, "quadrupole_splitting_mm_per_s": -0.91, "Vzz_1e21_V_per_m2": -5.84, "asymmetry": 0.23, "Vzz_axis": "at 17° to its shortest bond (to Rh)", "contact_hyperfine_field_T": null}, "Ir2": {"isomer_shift_mm_per_s": 0.59, "quadrupole_splitting_mm_per_s": 0.42, "Vzz_1e21_V_per_m2": 2.61, "asymmetry": 0.55, "Vzz_axis": "at 46° to its shortest bond (to Ir)", "contact_hyperfine_field_T": null}}, "mean_isomer_shift_mm_per_s": 0.65}, "ground_state": {"method": "r²SCAN", "program": "dft", "energy_above_hull_meV_per_atom": 8, "magnetic_order": "antiferromagnetic"}, "notes_on_the_results": {"notes": ["The parameters are for atoms at rest. Velocities are for the γ ray of 73 keV. The splitting has the sign of eQVzz, for the ground level's tabulated quadrupole moment Q of +751 mb (Stone, IAEA, INDC(NDS)-0833, 2021). A site's number counts its element's sites in the structure's order.", "At Ir1 the calculation gives a contact hyperfine field of size 66.0 T.", "At Ir2 the calculation gives a contact hyperfine field of size 5.5 T.", "By Löwdin's projections in the DFT code, Ir1's d orbitals hold 7.92 electrons, and dxy + dx²−y² − (dxz + dyz)/2 − dz² is +0.03, with z along the axis of Vzz; Ir2's d orbitals hold 7.91 electrons, and dxy + dx²−y² − (dxz + dyz)/2 − dz² is −0.05, with z along the axis of Vzz. These counts move charge from anions to cations, so they compare only between sites with like neighbours, and to about 0.03 electron. A positive imbalance makes Vzz more positive, but uneven p orbitals, which aren't counted, often outweigh it.", "The isomer shift is against Ir metal, from the density at the nucleus by a straight line that is fitted to the measured shifts of 7 sites. So few sites make the known error itself unsure, and five of them are complex ions, which we calculated in salts of our own choice."]}, "run_times": {"this_property": ["r²SCAN single point with electric field gradients (18 atoms, 784 k-points, spin-polarised): 7.0 min on 16 vCPUs (Intel Xeon).", "r²SCAN single point with electric field gradients on a coarser k-mesh as a check (18 atoms, 350 k-points, spin-polarised): 67 s on 16 vCPUs (Intel Xeon).", "r²SCAN single point (18 atoms, 350 k-points, spin-polarised): 75 s on 16 vCPUs (AMD EPYC).", "Together these used 2.5 vCPU-hours."]}}